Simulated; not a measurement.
{"formula": "SiC", "space_group": "R3m", "property": "point defect", "of": {"defect": "Al on C's site", "site": ["C", "3a", 0, 0, 0.2739]}, "method": {"name": "HSE06 supercell at one k-point, with the atoms held where r²SCAN left them after a search in PBEsol, and corrected for its size", "program": "VASP 6.6.1, with our DFT code for the band gap and the permittivities, and pydefect 0.10.1 for the correction", "known_error": "Only two deep acceptors' levels were checked, which were 0.06 and 0.13 eV deeper than measured."}, "notes": ["The remaining notes are on the crystal's structure and ground state.", "The gap in r²SCAN is typically 20 to 30% too narrow, by our tests."], "caution": "Some of these results are doubtful; see the notes after them.", "structure": {"cell": {"a": 3.079, "c": 52.864}, "sites": [["Si", "3a", 0, 0, 0], ["Si", "3a", 0, 0, 0.0953], ["Si", "3a", 0, 0, 0.2381], ["Si", "3a", 0, 0, 0.381], ["Si", "3a", 0, 0, 0.5238], ["Si", "3a", 0, 0, 0.6191], ["Si", "3a", 0, 0, 0.8095], ["C", "3a", 0, 0, 0.0357], ["C", "3a", 0, 0, 0.131], ["C", "3a", 0, 0, 0.2739], ["C", "3a", 0, 0, 0.4168], ["C", "3a", 0, 0, 0.5595], ["C", "3a", 0, 0, 0.6548], ["C", "3a", 0, 0, 0.8453]], "relaxed_in": "r²SCAN", "starting_structure": "a calculated one from the Materials Project"}, "values": {"host_band_gap_eV": 2.74, "stable_charges": [3, 1, 0, -1], "further_charges_may_be_stable": true, "transition_levels": [{"charges": "+3/+1", "above_valence_band_eV": 0.76, "below_conduction_band_eV": 1.98}, {"charges": "+1/0", "above_valence_band_eV": 1.4, "below_conduction_band_eV": 1.34}, {"charges": "0/-1", "above_valence_band_eV": 2.26, "below_conduction_band_eV": 0.48}]}, "measured": ["Measured on SiC (phase not stated): defect level above the valence band 250 meV (for Al, acceptor, activation energy at low doping).", "Measured on SiC (phase not stated): defect level above the valence band 260 meV, or 0.26 eV (for Al, acceptor).", "Measured on SiC (phase not stated): defect level above the valence band 0.275 eV (for Al, acceptor).", "Measured on SiC (6H, P63mc): defect level above the valence band 239 meV, or 0.239 eV (for Al, shallow acceptor).", "Measured on SiC (phase not stated): defect level above the valence band 0.27 eV (for Al, acceptor).", "Measured on SiC (6H, P63mc): defect level above the valence band 0.23 eV (for Al, acceptor)."], "ground_state": {"method": "r²SCAN", "program": "our DFT code", "energy_above_hull_meV_per_atom": 0, "magnetic_order": "none"}, "notes_on_the_results": {"notes": ["Charges from +3 to −1 were calculated, in a supercell of 126 atoms whose images lie 9.2 Å apart. There, at one mean-value k-point, away from Γ, VASP relaxed 21 defect structures with PBEsol, and then, with r²SCAN, the best at each charge that the defect held. A relaxation stops, often at its first step in the second functional, once it is predicted to gain under 4 meV more in the first or 8 meV in the second, and that gain is counted. One that runs out of steps may have up to 50 meV left. The size correction (after Kumagai and Oba) uses a static permittivity of 9.8 to 10.2 by axis. Of three sites it is on the one that is lowest at a charge of −1, by 0.03 and 0.04 eV in PBEsol. Its other charges were started only there, and on another site its levels may differ. Of the seven sites that C has, only three were calculated.", "VASP then ran HSE06 on five of the defect's structures and on the perfect cell, with the atoms held. Those are the states that were stable in r²SCAN or might become so, and the hybrid hasn't tested any other charge. The valence-band top is the perfect cell's highest level, moved by r²SCAN's step from its k-point to the true top, and the gap of 2.7 eV is HSE06's by our DFT code.", "As the Fermi level rises through the gap, the defect's charge goes from +3 to +1, then 0, then −1. (+3/+1) lies 0.76 eV above the valence-band top and 1.98 eV below the conduction-band bottom. It takes more than one electron at once, but there the charge +2 lies 0.00 eV higher, so near that a negative U isn't shown. (+1/0) lies 1.40 eV above the valence-band top and 1.34 eV below the conduction-band bottom. (0/−1) lies 2.26 eV above the valence-band top and 0.48 eV below the conduction-band bottom.", "Counting from the valence-band top, the study from r²SCAN's energies, in the same gap, has (+3/+2) at 0.85 eV; (+2/+1) at 0.86 eV; (+1/0) at 1.50 eV; (0/−1) at 2.35 eV.", "At a charge of −1, it has 4 Si at 2.16 to 2.20 Å, where C had 4 Si at 1.89 Å. At a charge of 0, with one unpaired electron and 53% of the atoms' spin on one Si, one Al and one C, it has 4 Si at 2.18 to 2.24 Å, where C had 4 Si at 1.89 Å. At a charge of +1, with two unpaired electrons and 53% of the atoms' spin on one Al and three Si, it has 4 Si at 2.18 to 2.24 Å, where C had 4 Si at 1.89 Å. At a charge of +3, with two unpaired electrons and 48% of the atoms' spin on three Si, it has 3 C at 2.03 Å and 3 Si at 2.25 Å, where C had 4 Si at 1.89 Å (of which 1 Si is now 3.63 Å away), and lies 1.5 Å off the site.", "No charge more positive than +3 was calculated, though it may reach one, so a level may be missing. Each charge's spin was chosen at a k-point that splits degenerate levels, and in PBEsol unless another came close there, so a higher one may be the true one. Only the nearest neighbours are listed, so longer bonds may be left out.", "In r²SCAN another spin lay about as low at a charge of +3, +2 and +1. The hybrid wasn't run with that spin, so such a charge may be more stable than it seems here.", "HSE06 often makes so wide a gap too narrow, by a few tenths of an eV or, in the widest, by over 2 eV, so levels may lie further from one edge or both than is given, and one just inside the true gap may be missed."]}, "run_times": {"this_property": ["Our DFT code, r²SCAN single point (14 atoms, 64 k-points): 6 s on 4 vCPUs (AMD EPYC).", "Our DFT code, HSE06 single point with band energies (14 atoms, 64 k-points, bands at 1 k-point): 23 s on 16 vCPUs (AMD EPYC).", "Our DFT code, r²SCAN single point with band energies (14 atoms, 169 k-points, bands at 4 k-points): 10 s on 4 vCPUs (AMD EPYC).", "Our DFT code, r²SCAN DFPT Γ-point phonons, permittivity and Born charges with their ground state (14 atoms, 64 k-points, further k-points of its own for the field's response): 23 s on 16 vCPUs (AMD EPYC).", "pydefect, finite-size charge corrections, 30 runs: 2 to 4 s each on 4 vCPUs, summing to 92 s.", "Its runs, timed or not, include those on the perfect crystal, and the semilocal search for the defect's structures."]}}